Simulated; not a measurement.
{"formula": "GeSiSe3", "space_group": "P-31m", "property": "lattice thermal conductivity", "of": {"temperature_K": 600}, "method": {"name": "the phonons' Boltzmann equation with three-phonon, four-phonon and isotope scattering but none by electrons, and wave-like tunnelling between branches, on forces from r²SCAN+rVV10", "program": "The DFT code, phono3py 4.13 and FourPhonon 1.3, with our own scripts for the force constants", "known_error": "In our test on six metals, against the lattice's part in published calculations that have the electrons' scattering, three came within 15% and three were about 2 to 4 times too high, and four carbides and nitrides that we checked for their high values were 4 to 9 times too high."}, "notes": ["The crystal is taken as perfectly ordered, and any mixing of its elements on one kind of site, as in a solid solution, would usually lower the conductivity, and greatly if their masses differ widely.", "The conductivity is a mean over directions, for the perfect lattice as it is at 0 K, whether or not that survives to this temperature.", "The force constants were fitted to the forces in 96 randomly displaced supercells, without the long-range forces of Born charges, which need a gap.", "Across weak bonds the value is the least sure: in three layered crystals, other random supercells moved it by 11 to 24%, and the ratio of the best direction to the worst by up to 37%.", "The strongest bonds set the cubic forces' share, which says little of a loosely held atom.", "The carriers' medians are weighted by the heat that each mode carries, and that of the free path needn't be the product of the other two. These medians follow whichever modes still carry the heat, so more scattering can raise them.", "The carriers' speed along a direction is only its part that way, and the figures that name no direction are of the mean.", "Branches are counted from the lowest at each wavevector.", "The phonons' mesh has 1,089 wavevectors, and a listed mode's share of the heat is that of all its equivalent wavevectors together. The modes nearest Γ also stand for the longer waves that the mesh misses, so their shares, and those of the lowest frequencies, depend on the mesh.", "Tunnelling between branches is in the conductivity, and is left out of the shares of the heat and of the medians.", "The heat capacity and the diffusivity too are the vibrations' alone.", "The supercells' electrons are smeared by 0.2 eV, which weakens any anomaly that comes from the Fermi surface.", "Wavevectors q are in the reciprocal axes of the conventional cell."], "caution": "Some of these results are doubtful; see the notes after them.", "values": {"conductivity_W_per_m_K": 1.4, "conductivity_by_axis_W_per_m_K": {"a": 1.8, "b": 1.8, "c": 0.57}, "isotopically_pure_conductivity_W_per_m_K": 1.4, "conductivity_in_100_nm_grains_W_per_m_K": 1.1, "conductivity_by_axis_within_one_100_nm_grain_W_per_m_K": {"a": 1.4, "b": 1.4, "c": 0.42}, "frequency_below_which_heat_is_carried_in_100_nm_grains_cm-1": {"50%": 38, "90%": 90}, "percent_of_heat_by_the_lowest_three_branches_in_100_nm_grains": 77, "lattice_thermal_diffusivity_mm2_per_s": 0.78, "isochoric_heat_capacity_MJ_per_m3_K": 1.74, "heat_carriers": {"median_free_path_nm": 16, "median_speed_km_per_s": 2.2, "median_lifetime_ps": 7.4, "percent_of_heat_capacity_that_carries_half_the_heat": 0.98}, "heat_carriers_along_the_best_direction": {"median_speed_km_per_s": 1.9, "median_lifetime_ps": 5.9, "percent_of_heat_capacity_that_carries_half_the_heat": 0.68}, "heat_carriers_along_the_worst_direction": {"median_speed_km_per_s": 1.5, "median_lifetime_ps": 14, "percent_of_heat_capacity_that_carries_half_the_heat": 0.16}, "frequency_below_which_heat_is_carried_cm-1": {"50%": 32, "90%": 79}, "percent_of_heat_by_frequency_cm-1": {"0 to 20": 18, "20 to 40": 41, "40 to 60": 20, "60 to 80": 11, "80 to 100": 4, "100 to 120": 2, "over 120": 3}, "percent_of_heat_by_branch": {"1": 27, "2": 29, "3": 24, "4": 8, "5": 2, "6": 1, "7 to 30": 8}, "modes_that_carry_the_most_heat": [{"branch": 3, "at": "q = (1/11, 0, 1/9)", "equivalent_wavevectors": 12, "frequency_cm-1": 27, "speed_km_per_s": 4.1, "lifetime_ps": 14, "percent_of_heat": 6.6}, {"branch": 3, "at": "q = (1/11, 0, 0)", "equivalent_wavevectors": 6, "frequency_cm-1": 25, "speed_km_per_s": 4.5, "lifetime_ps": 17, "percent_of_heat": 5.1}, {"branch": 1, "at": "q = (1/11, 0, 1/9)", "equivalent_wavevectors": 12, "frequency_cm-1": 16, "speed_km_per_s": 2.1, "lifetime_ps": 29, "percent_of_heat": 3.5}, {"branch": 2, "at": "q = (1/11, 0, 1/9)", "equivalent_wavevectors": 12, "frequency_cm-1": 17, "speed_km_per_s": 2.1, "lifetime_ps": 29, "percent_of_heat": 3.2}, {"branch": 2, "at": "q = (1/11, 0, 0)", "equivalent_wavevectors": 6, "frequency_cm-1": 15, "speed_km_per_s": 2.6, "lifetime_ps": 31, "percent_of_heat": 3.2}, {"branch": 3, "at": "q = (0, 0, 1/9)", "equivalent_wavevectors": 2, "frequency_cm-1": 16, "speed_km_per_s": 2.8, "lifetime_ps": 47, "percent_of_heat": 2.0}, {"branch": 2, "at": "q = (1/11, 0, 1/3)", "equivalent_wavevectors": 12, "frequency_cm-1": 30, "speed_km_per_s": 3.1, "lifetime_ps": 10, "percent_of_heat": 2.0}, {"branch": 2, "at": "q = (1/11, 0, 4/9)", "equivalent_wavevectors": 12, "frequency_cm-1": 31, "speed_km_per_s": 3.1, "lifetime_ps": 9.6, "percent_of_heat": 1.9}], "heat_capacity_weighted_anharmonic_linewidth_percent_of_frequency": 6.3, "cubic_forces_at_classical_thermal_displacements_percent_of_harmonic": 25, "four_phonon_percent_of_heat_carrying_phonons_scattering": 12, "tunnelling_percent_of_conductivity": 15}, "structure": {"cell": {"a": 6.365, "c": 6.653}, "sites": [["Ge", "2c", "1/3", "2/3", 0], ["Si", "2e", 0, 0, 0.1716], ["Se", "6k", 0.3441, 0, 0.2636]], "relaxed_in": "r²SCAN+rVV10", "starting_structure": "a calculated one from the Alexandria database"}, "ground_state": {"method": "r²SCAN+rVV10", "program": "dft", "energy_above_hull_meV_per_atom": 86, "magnetic_order": "none"}, "notes_on_the_results": {"notes": ["Its phonons live so long that scattering by electrons, which is left out, may well dominate. So the conductivity may be several times too high, and fall too fast with temperature.", "In r²SCAN+rVV10 the crystal has no gap, or one of under 0.1 eV. Heat that electrons carry, which is most of a good metal's, is left out, and so is their scattering of phonons. In our test, InAs, InSb and black phosphorus, whose calculated gaps are under 0.1 eV, came within 13% of their measured conductivities. Cu, TiC and θ-TaN came within 15% of the lattice's part in published calculations that have that scattering, but W was 4 times as high. Al was about 2 to 3.5 times as high as published even without it. TiN, HfN, TaC and NbC, which were checked for their high values, were 4 to 9 times as high as published lattice parts.", "The conductivity would be 16% higher without four-phonon scattering, and 2% lower in the relaxation-time approximation.", "Our own correction for the longest sound waves, which phono3py's mesh samples poorly, gives 9% of the conductivity.", "The grains' walls are taken to scatter every phonon. The conductivity in grains includes 0.20 W/(m K) of tunnelling, which was calculated again with the walls' scattering added to the modes' widths. The values by axis within one grain include tunnelling.", "Tunnelling isn't calculated again for the mean values without four-phonon scattering and with one isotope of each element, but is held at 0.20 W/(m K).", "By the fitted force constants, the lowest optical mode at Γ is 57 cm⁻¹, moving the atoms mostly along c, with 84% of its kinetic energy on Ge and 16% on Se; and the lowest mode of the waves that double the cell, at A, is 21 cm⁻¹, moving the atoms mostly perpendicular to c, with 68% of its kinetic energy on Se and 24% on Ge. Under 40 cm⁻¹ the fit can be off by tens of cm⁻¹, and can hide a weak instability. A mode can be low because its atoms are heavy, so these shares needn't show which atom is held most loosely.", "At 600 K its phonons are strongly damped. Heat then also shifts their frequencies, which is left out, and can change the value by a third or more.", "A separate calculation of its harmonic spectrum, by frozen waves, found no imaginary mode at its own wavevectors."]}, "run_times": {"this_property": ["Drawing of randomly displaced supercells: 1 s on 4 vCPUs (Intel Xeon).", "r²SCAN+rVV10 single point, 100 runs: from 13 s (30 atoms, 24 k-points) to 63 s (50 atoms, 48 k-points) on 16 vCPUs (AMD EPYC), summing to 48 min.", "phono3py and FourPhonon, phonon Boltzmann transport with three-phonon scattering and randomly sampled four-phonon processes, after a fit of force constants to given forces (10 atoms, 1,089 three-phonon q-points): 6.8 min on 16 vCPUs (AMD EPYC).", "Together these used 15 vCPU-hours."]}}